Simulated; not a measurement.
{"formula": "Cs2PtCl6", "space_group": "Fm-3m", "property": "Seebeck coefficient against doping and temperature", "of": {"carriers": "electrons"}, "method": {"name": "Boltzmann equation at a constant relaxation time, on HSE06's bands with spin–orbit coupling, as our own script fitted them to its levels and r²SCAN's", "program": "The DFT code and BoltzTraP2 26.3.1", "known_error": "In our only tests with gaps over 1 eV in r²SCAN, on three oxides and TiCoSb, whose gaps reach 2.2 eV, it fell short of all 14 measured coefficients, typically by a third."}, "notes": ["BoltzTraP2 interpolated the bands from 32 k-points that symmetry leaves distinct, and misses further points near the edges by about 1 meV.", "Each mass is that of one parabolic band with as many electrons and the same conductivity or Seebeck coefficient.", "While one sign of carrier conducts, the coefficient depends on how the relaxation time changes with energy, and not on its length. The second set of values has scattering in proportion to the density of states, which in doped crystals missed measurements by more, nearly always falling short, and sometimes had the wrong sign.", "The highest power factor is sought among the dopings of 10¹⁷ to 10²¹ per cm³ that give the coefficient the carriers' own sign, and leave the Fermi level within 0.5 eV of the gap.", "Doping only moves the Fermi level in the static crystal's bands, which is crude at 10²¹ per cm³. Phonon drag and polarons are left out, and whether the crystal can be so doped or so heated isn't calculated.", "The remaining notes are on the crystal's structure and ground state.", "In our tests on compounds of Rh, Ir, Pd, Pt or Au with oxygen or a halogen, the gap in r²SCAN+rVV10 was typically 30 to 50% narrower than HSE06's, which may itself be too wide.", "With spin–orbit coupling a gap in r²SCAN+rVV10 is usually too narrow, so it needn't be nearer the real one than the gap without."], "structure": {"cell": {"a": 10.134}, "sites": [["Cs", "8c", 0.25, 0.25, 0.25], ["Pt", "4a", 0, 0, 0], ["Cl", "24e", 0.2307, 0, 0]], "relaxed_in": "r²SCAN+rVV10", "starting_structure": "a measured one from the Crystallography Open Database"}, "values": {"net_doping_per_cm3": [1e+18, 1e+19, 1e+20, 1e+21], "seebeck_coefficient_microvolt_per_K": {"300 K": [-561, -364, -178, -51], "600 K": [-651, -453, -259, -91], "900 K": [-698, -500, -303, -119]}, "seebeck_coefficient_with_scattering_by_density_of_states_microvolt_per_K": {"300 K": [-506, -310, -130, -13], "600 K": [-594, -396, -203, -49], "900 K": [-645, -447, -252, -79]}, "conductivity_over_relaxation_time_1e18_per_ohm_m_s": {"300 K": [0.033, 0.33, 3.2, 24], "600 K": [0.028, 0.28, 2.8, 22], "900 K": [0.024, 0.24, 2.4, 19]}, "fermi_level_above_the_conduction_band_bottom_eV": {"300 K": [-0.1, -0.04, 0.03, 0.18], "600 K": [-0.27, -0.15, -0.02, 0.17], "900 K": [-0.46, -0.28, -0.09, 0.14]}, "conductivity_mass_in_electron_masses": {"300 K": [0.86, 0.87, 0.89, 1.2], "600 K": [0.99, 0.99, 1.0, 1.3], "900 K": [1.2, 1.2, 1.2, 1.4]}, "seebeck_mass_in_electron_masses": {"300 K": [1.7, 1.7, 1.7, 1.7], "600 K": [1.7, 1.7, 1.7, 1.6], "900 K": [1.6, 1.6, 1.6, 1.5]}, "highest_power_factor_over_relaxation_time_1e10_W_per_m_K2_s": {"300 K": 10, "600 K": 24, "900 K": 32}, "doping_at_that_power_factor_per_cm3": {"300 K": 2e+20, "600 K": 4e+20, "900 K": 5e+20}, "seebeck_coefficient_at_that_power_factor_microvolt_per_K": {"300 K": -140, "600 K": -161, "900 K": -175}, "gap_of_these_bands_eV": 3.17}, "ground_state": {"method": "r²SCAN+rVV10", "program": "dft", "energy_above_hull_meV_per_atom": 0, "magnetic_order": "none"}, "notes_on_the_results": {"notes": ["The bands are r²SCAN's, corrected by a fit to HSE06's own levels at 33 k-points. Near the edges the fit misses a point that is left out of it by about 7 meV, on average.", "The bands have a gap of 3.17 eV, against a gap of 2.04 eV in r²SCAN with spin–orbit coupling.", "Within 0.3 eV of their bottom, the conduction bands have minima at X (3 valleys). Valleys with a barrier of under 15 meV between them count as one."]}, "run_times": {"this_property": ["r²SCAN single point, 2 runs (9 atoms): 5 s (4×4×4 k-mesh) and 8 s (6×6×6 k-mesh) on 4 vCPUs (AMD EPYC).", "r²SCAN single point with band energies, 2 runs (9 atoms, 4×4×4 k-mesh): 4 s (bands at 3 k-points) and 10 s (bands at 20 k-points) on 4 vCPUs (AMD EPYC).", "r²SCAN+SOC single point with band energies, 2 runs (9 atoms, 4×4×4 k-mesh): 9 s (bands at 16 k-points) and 20 s (bands at 36 k-points) on 16 vCPUs (AMD EPYC).", "r²SCAN+SOC single point with band energies (9 atoms, 4×4×4 k-mesh, bands at 3 k-points): 11 s on 4 vCPUs (AMD EPYC).", "Gaussian-process model of a hybrid's correction to the bands, 3 runs: 1 to 2 s each on 4 vCPUs (AMD EPYC), summing to 5 s.", "HSE06+SOC single point with band energies, 2 runs (9 atoms, 16 k-points, light settings): 32 s (bands at 2 k-points) and 71 s (bands at 28 k-points) on 16 vCPUs (AMD EPYC).", "BoltzTraP2, band interpolation and Boltzmann transport (9 atoms, 14 bands, 32 irreducible k-points): 7 s on 4 vCPUs (AMD EPYC).", "BoltzTraP2, band interpolation and search for valleys (9 atoms, 14 bands, 32 irreducible k-points): 2 s on 4 vCPUs (AMD EPYC).", "Together these used 39 vCPU-minutes."]}}